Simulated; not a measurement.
{"material": "Cu₃Sn with Ni on 3 of 30 Cu sites and Bi on 3 of 10 Sn sites", "family": "alloyed compounds of solder joints and wire bonds", "design": {"compound": "Cu3Sn", "pad_additive": "Ni", "pad_percent": 10, "solder_additive": "Bi", "solder_percent": 30}, "formula": "Cu27Ni3Sn7Bi3", "started_from": "a measured structure of the plain compound (Müller and Lidin, Acta Crystallographica B, 2014; Crystallography Open Database 2310774)", "space_group_of_that_start": "Cmcm", "method": "r²SCAN, at 0 K, with the cell and atoms relaxed and without spin–orbit coupling", "check_against_measurements": {"summary": "For plain compounds the change of volume passed its check against diffraction, where differences between two missed by 1.6 percentage points (root mean square, 106 crystals), or 2.1 for those of Fe and Co (19). So did an additive's effect on it in alloys without Fe or Co, missing by 0.8 in 10 series. The heat was compared with calorimetry on 52 crystals, and on 11 additions, whose effects it missed by 3.7 kJ for each mole of atoms, against a bar of 2.5, and the energy above rivals is unchecked.", "properties": {"change of volume": {"bar": "missed, with an error in an additive's effect of 1.01 percentage points in alloys with Fe or Co, the only ones that missed, against a bar of 1 and 1.7 for predicting no change", "least_change_taken_as_resolved": "2.2 percentage points"}, "heat of reaction": {"bar": "missed, with an error in a change of 11 kJ for each mole of atoms, against a bar of 8 and 27 for predicting no change", "least_change_taken_as_resolved": "11.1 kJ/mol of atoms"}}}, "warnings": "The compound is in the lowest of the ordered structures that were tried, which isn't always the one that is known, and it may form only when hot or under pressure. Most measured compounds of Cu, Ni, Fe and Co give out more heat than is calculated, so a positive heat needn't mean that one doesn't form. The rivals are the elements and a list of binary compounds, calculated in the same way, with no solid solutions or ternary compounds. Phonons aren't tested.", "volume_change_on_forming_from_the_solid_elements_percent": -10.21, "heat_of_formation_kJ_per_mole_of_atoms": 4.09, "energy_above_its_rivals_kJ_per_mole_of_atoms": 9.04, "rivals_lowest_mixture_by_shares_of_the_atoms": {"Cu": 0.575, "Bi": 0.075, "CuSn": 0.2, "NiSn": 0.15}, "largest_move_of_an_atom_on_relaxing_angstrom": 0.68, "largest_strain_of_the_cells_shape_percent": 3.3, "passes_the_test_of_stability": false, "test_of_stability": "On relaxing, no atom moves by over 0.6 Å and the cell's shape strains by at most 12%. The crystal also lies at most 5 kJ for each mole of atoms above its rivals, or, if the compound without additives already lies above its own rivals, at most 5 kJ more than that.", "volume_cubic_angstrom_per_atom": 14.456, "density_g_per_cm3": 9.62, "structure_before_relaxing": {"cell_angstrom": [[5.536, 0.0, 0.0], [0.0, 4.3456, 0.0], [-2.768, 0.0, 23.9644]], "symbols": ["Cu", "Cu", "Cu", "Cu", "Cu", "Cu", "Cu", "Cu", "Cu", "Cu", "Cu", "Cu", "Cu", "Cu", "Cu", "Cu", "Cu", "Cu", "Cu", "Cu", "Cu", "Ni", "Cu", "Ni", "Cu", "Cu", "Cu", "Cu", "Ni", "Cu", "Sn", "Bi", "Sn", "Bi", "Sn", "Sn", "Sn", "Sn", "Bi", "Sn"], "fractional_positions": [[0.9691, 0.5, 0.9382], [0.0309, 0.0, 0.0618], [0.8696, 0.5, 0.7392], [0.1304, 0.0, 0.2608], [0.7692, 0.5, 0.5384], [0.2308, 0.0, 0.4616], [0.6692, 0.5, 0.3384], [0.3308, 0.0, 0.6616], [0.5686, 0.5, 0.1372], [0.4314, 0.0, 0.8628], [0.7775, 0.5, 0.032], [0.2225, 0.0, 0.968], [0.7455, 0.0, 0.968], [0.2545, 0.5, 0.032], [0.1693, 0.5, 0.8318], [0.8307, 0.0, 0.1682], [0.3375, 0.0, 0.1682], [0.6625, 0.5, 0.8318], [0.0683, 0.5, 0.6314], [0.9317, 0.0, 0.3686], [0.4369, 0.0, 0.3686], [0.5631, 0.5, 0.6314], [0.968, 0.5, 0.432], [0.032, 0.0, 0.568], [0.536, 0.0, 0.568], [0.464, 0.5, 0.432], [0.8673, 0.5, 0.2324], [0.1327, 0.0, 0.7676], [0.6349, 0.0, 0.7676], [0.3651, 0.5, 0.2324], [0.4662, 0.5, 0.9324], [0.5338, 0.0, 0.0676], [0.3662, 0.5, 0.7324], [0.6338, 0.0, 0.2676], [0.2661, 0.5, 0.5322], [0.7339, 0.0, 0.4678], [0.1663, 0.5, 0.3326], [0.8337, 0.0, 0.6674], [0.0668, 0.5, 0.1336], [0.9332, 0.0, 0.8664]]}, "structure_after_relaxing": {"cell_angstrom": [[5.4838, -0.0, -0.0019], [-0.0, 4.2535, 0.0], [-2.7523, 0.0, 24.7906]], "symbols": ["Cu", "Cu", "Cu", "Cu", "Cu", "Cu", "Cu", "Cu", "Cu", "Cu", "Cu", "Cu", "Cu", "Cu", "Cu", "Cu", "Cu", "Cu", "Cu", "Cu", "Cu", "Ni", "Cu", "Ni", "Cu", "Cu", "Cu", "Cu", "Ni", "Cu", "Sn", "Bi", "Sn", "Bi", "Sn", "Sn", "Sn", "Sn", "Bi", "Sn"], "fractional_positions": [[0.9593, 0.5, 0.92325], [0.01602, 0.0, 0.03446], [0.87658, 0.5, 0.73525], [0.1325, 0.0, 0.26279], [0.76513, 0.5, 0.54944], [0.24127, 0.0, 0.47559], [0.68227, 0.5, 0.36331], [0.3213, 0.0, 0.65993], [0.57737, 0.5, 0.15654], [0.42577, 0.0, 0.84819], [0.76943, 0.5, 0.01204], [0.21478, 0.0, 0.95046], [0.73361, 0.0, 0.95061], [0.23802, 0.5, 0.01149], [0.17107, 0.5, 0.82221], [0.83209, 0.0, 0.17692], [0.34487, 0.0, 0.17686], [0.65777, 0.5, 0.82251], [0.06296, 0.5, 0.63553], [0.95747, 0.0, 0.3853], [0.43566, 0.0, 0.38634], [0.5622, 0.5, 0.63556], [0.99157, 0.5, 0.44327], [0.02809, 0.0, 0.57281], [0.53241, 0.0, 0.57314], [0.46381, 0.5, 0.44577], [0.89019, 0.5, 0.23585], [0.13342, 0.0, 0.76016], [0.63369, 0.0, 0.759], [0.34856, 0.5, 0.23659], [0.45836, 0.5, 0.91899], [0.53101, 0.0, 0.06559], [0.37922, 0.5, 0.72795], [0.6425, 0.0, 0.28126], [0.26118, 0.5, 0.54365], [0.7481, 0.0, 0.47922], [0.17346, 0.5, 0.33994], [0.82162, 0.0, 0.66556], [0.06162, 0.5, 0.12472], [0.92376, 0.0, 0.85197]]}, "additives_sites": "One ordered arrangement, the lowest that the learned potential PET-MAD found on relaxing candidates. It also gave the starting volume.", "run_times": ["search of arrangements with the learned potential PET-MAD (40 atoms): 179 s on 16 vCPUs (AMD EPYC).", "r²SCAN relaxation of the cell (40 atoms): 5,001 s on 16 vCPUs (AMD EPYC).", "r²SCAN relaxation of the cell (40 atoms): 1,246 s on 60 vCPUs (AMD EPYC).", "r²SCAN bands in the DFT code (40 atoms): 170 s on 60 vCPUs (AMD EPYC)."]}